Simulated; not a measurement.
{"formula": "La2IrZn3Ga4", "space_group": "P-4m2", "property": "Mössbauer parameters", "of": {"nucleus": "193Ir"}, "method": {"name": "r²SCAN", "program": "dft", "known_error": "These runs use's own PAW data, which differ from the ground state's."}, "notes": ["Spin–orbit coupling is left out, which can move the gradients at and beside Ir. In our tests it moved some heavy elements' by next to nothing, and Bi's in Bi₂Se₃ by over half."], "structure": {"cell": {"a": 4.277, "c": 10.544}, "sites": [["La", "2g", 0, 0.5, 0.2462], ["Ir", "1a", 0, 0, 0], ["Zn", "1b", 0.5, 0.5, 0], ["Zn", "2g", 0, 0.5, 0.6342], ["Ga", "1c", 0.5, 0.5, 0.5], ["Ga", "1d", 0, 0, 0.5], ["Ga", "2g", 0, 0.5, 0.8726]], "relaxed_in": "r²SCAN", "starting_structure": "a calculated one from the Alexandria database"}, "values": {"sites": {"Ir": {"isomer_shift_mm_per_s": 0.25, "quadrupole_splitting_mm_per_s": -2.81, "Vzz_1e21_V_per_m2": -18.3, "asymmetry": 0, "Vzz_axis": "along c"}}}, "ground_state": {"method": "r²SCAN", "program": "dft", "energy_above_hull_meV_per_atom": 68, "magnetic_order": "none"}, "notes_on_the_results": {"notes": ["The parameters are for atoms at rest. Velocities are for the γ ray of 73 keV. The splitting has the sign of eQVzz, for the ground level's tabulated quadrupole moment Q of +751 mb (Stone, IAEA, INDC(NDS)-0833, 2021).", "By Löwdin's projections in the DFT code, Ir's d orbitals hold 8.14 electrons, and dxy + dx²−y² − (dxz + dyz)/2 − dz² is −0.08, with z along the axis of Vzz. These counts move charge from anions to cations, so they compare only between sites with like neighbours, and to about 0.03 electron. A positive imbalance makes Vzz more positive, but uneven p orbitals, which aren't counted, often outweigh it.", "The isomer shift is against Ir metal, from the density at the nucleus by a straight line that is fitted to the measured shifts of 7 sites. So few sites make the known error itself unsure, and five of them are complex ions, which we calculated in salts of our own choice."]}, "run_times": {"this_property": ["r²SCAN single point with electric field gradients (10 atoms, 2,000 k-points): 3.4 min on 4 vCPUs (Intel Xeon).", "r²SCAN single point with electric field gradients on a coarser k-mesh as a check (10 atoms, 968 k-points): 49 s on 4 vCPUs (Intel Xeon).", "r²SCAN single point (10 atoms, 432 k-points): 37 s on 4 vCPUs (Intel Xeon).", "Together these used 19 vCPU-minutes."]}}